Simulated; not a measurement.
{"formula": "AgInTeS4", "space_group": "Imma", "property": "Seebeck coefficient against doping and temperature", "of": {"carriers": "electrons"}, "method": {"name": "Boltzmann equation at a constant relaxation time, on HSE06's bands with spin–orbit coupling, as our own script fitted them to its levels and r²SCAN's", "program": "The DFT code and BoltzTraP2 26.3.1", "known_error": "In our tests on 16 doped crystals with gaps under 1 eV in r²SCAN, it missed 66 measured coefficients by 20 μV/K in the median, and nine in ten by under 70."}, "notes": ["BoltzTraP2 interpolated the bands from 421 k-points that symmetry leaves distinct, and misses further points near the edges by about 1 meV.", "Each mass is that of one parabolic band with as many electrons and the same conductivity or Seebeck coefficient. Those are of the electrons alone, and count the undoped crystal's own among them.", "The values without an axis are for grains of all orientations side by side.", "While one sign of carrier conducts, the coefficient depends on how the relaxation time changes with energy, and not on its length. The second set of values has scattering in proportion to the density of states, which in doped crystals missed measurements by more, nearly always falling short, and sometimes had the wrong sign.", "The highest power factor is sought among the dopings of 10¹⁷ to 10²¹ per cm³ that give the coefficient the carriers' own sign, and leave the Fermi level within 0.5 eV of the gap.", "Doping only moves the Fermi level in the static crystal's bands, which is crude at 10²¹ per cm³. Phonon drag and polarons are left out, and whether the crystal can be so doped or so heated isn't calculated.", "The remaining notes are on the crystal's structure and ground state.", "r²SCAN puts Cu's and Ag's filled d levels too high, so such a compound's gap is typically 0.6 to 1.1 eV too narrow, and can close."], "caution": "Some of these results are doubtful; see the notes after them.", "values": {"net_doping_per_cm3": [1e+18, 1e+19, 1e+20, 1e+21], "seebeck_coefficient_microvolt_per_K": {"300 K": [-406, -216, -74, -19], "600 K": [-503, -308, -137, -37], "900 K": [-552, -367, -184, -55]}, "seebeck_coefficient_with_scattering_by_density_of_states_microvolt_per_K": {"300 K": [-350, -165, -36, -13], "600 K": [-440, -246, -77, -12], "900 K": [-490, -297, -115, -14]}, "seebeck_coefficient_by_axis_microvolt_per_K": {"a": {"300 K": [-405, -215, -72, -4], "600 K": [-499, -304, -131, -16], "900 K": [-540, -358, -174, -35]}, "b": {"300 K": [-409, -219, -78, -23], "600 K": [-511, -316, -146, -44], "900 K": [-566, -379, -198, -61]}, "c": {"300 K": [-401, -210, -65, 0], "600 K": [-487, -291, -112, -11], "900 K": [-521, -337, -148, -38]}}, "conductivity_over_relaxation_time_1e18_per_ohm_m_s": {"300 K": [0.097, 0.95, 8.4, 47], "600 K": [0.087, 0.86, 7.8, 45], "900 K": [0.08, 0.76, 7.0, 43]}, "conductivity_over_relaxation_time_by_axis_1e18_per_ohm_m_s": {"a": {"300 K": [0.059, 0.58, 5.0, 22], "600 K": [0.052, 0.52, 4.6, 20], "900 K": [0.047, 0.45, 4.0, 19]}, "b": {"300 K": [0.16, 1.6, 15, 110], "600 K": [0.15, 1.5, 14, 100], "900 K": [0.15, 1.4, 13, 99]}, "c": {"300 K": [0.068, 0.66, 5.4, 11], "600 K": [0.057, 0.56, 4.6, 11], "900 K": [0.047, 0.44, 3.7, 12]}}, "undoped_seebeck_coefficient_microvolt_per_K": {"600 K": -643, "900 K": -434}, "undoped_seebeck_coefficient_with_scattering_by_density_of_states_microvolt_per_K": {"600 K": -949, "900 K": -630}, "undoped_seebeck_coefficient_by_axis_microvolt_per_K": {"a": {"600 K": -539, "900 K": -332}, "b": {"600 K": -680, "900 K": -493}, "c": {"600 K": -647, "900 K": -369}}, "undoped_conductivity_over_relaxation_time_1e18_per_ohm_m_s": {"600 K": 0.00023, "900 K": 0.016}, "undoped_conductivity_over_relaxation_time_by_axis_1e18_per_ohm_m_s": {"a": {"600 K": 0.00015, "900 K": 0.0098}, "b": {"600 K": 0.00039, "900 K": 0.028}, "c": {"600 K": 0.00015, "900 K": 0.0094}}, "undoped_carriers_of_each_sign_per_cm3": {"600 K": 2200000000000000.0, "900 K": 1.7e+17}, "fermi_level_above_the_conduction_band_bottom_eV": {"300 K": [-0.06, 0.01, 0.14, 0.46], "600 K": [-0.17, -0.05, 0.11, 0.45], "900 K": [-0.31, -0.13, 0.08, 0.44]}, "conductivity_mass_in_electron_masses": {"300 K": [0.29, 0.3, 0.33, 0.6], "600 K": [0.32, 0.33, 0.36, 0.62], "900 K": [0.37, 0.37, 0.4, 0.65]}, "seebeck_mass_in_electron_masses": {"300 K": [0.51, 0.51, 0.55, 0.62], "600 K": [0.54, 0.54, 0.58, 0.62], "900 K": [0.57, 0.58, 0.6, 0.62]}, "highest_power_factor_over_relaxation_time_1e10_W_per_m_K2_s": {"300 K": 5.2, "600 K": 15, "900 K": 25}, "doping_at_that_power_factor_per_cm3": {"300 K": 3e+19, "600 K": 1e+20, "900 K": 2e+20}, "seebeck_coefficient_at_that_power_factor_microvolt_per_K": {"300 K": -130, "600 K": -132, "900 K": -146}, "gap_of_these_bands_eV": 1.16}, "structure": {"cell": {"a": 7.687, "b": 7.766, "c": 11.108}, "sites": [["Ag", "4e", 0, 0.25, 0.6361], ["In", "4c", 0.25, 0.25, 0.25], ["Te", "4a", 0, 0, 0], ["S", "8h", 0, 0.0213, 0.2416], ["S", "8i", 0.2429, 0.25, 0.0088]], "relaxed_in": "r²SCAN", "starting_structure": "a calculated one from the Alexandria database"}, "ground_state": {"method": "r²SCAN", "program": "dft", "energy_above_hull_meV_per_atom": 35, "magnetic_order": "none"}, "notes_on_the_results": {"notes": ["The bands are r²SCAN's, corrected by a fit to HSE06's own levels at 36 k-points. Near the edges the fit misses a point that is left out of it by about 6 meV, on average.", "The bands have a gap of 1.16 eV, against a gap of 0.82 eV in r²SCAN with spin–orbit coupling.", "Within 0.3 eV of their bottom, the conduction bands have minima at the zone-boundary point k = (0.5, 0, 0.5) (2 valleys). Here k is in the reciprocal axes of the conventional cell. Valleys with a barrier of under 15 meV between them count as one.", "The undoped crystal's own electrons and holes change the coefficient by 10 μV/K or more up to 10¹⁸ per cm³ at 900 K, and the second set's often at heavier doping and lower temperature too. Those values hang on the gap, and on giving electrons and holes the same relaxation time.", "The undoped values hang on the gap, and the coefficient above all on the assumption that electrons and holes have the same relaxation time. At 600 K they hold only for a perfect crystal, since a real one's defects can outnumber so few carriers. At 600 K the coefficient can be tens of μV/K off, since the sums count no state over 18 kT from the Fermi level. At 300 K the gap is too wide for the sums to give them."]}, "run_times": {"this_property": ["r²SCAN+SOC single point with band energies, 10 runs (14 atoms, 72 k-points): from 17 s (bands at 6 k-points) to 1.9 min (bands at 72 k-points) on 16 vCPUs (Intel Xeon), summing to 8.1 min.", "Gaussian-process model of a hybrid's correction to the bands, 3 runs: 2 to 3 s each on 4 vCPUs (AMD EPYC), summing to 7 s.", "HSE06+SOC single point with band energies, 3 runs (14 atoms, 16 k-points, light settings): from 59 s (bands at 9 k-points) to 2.2 min (bands at 12 k-points) on 32 vCPUs (Intel Xeon), summing to 5.2 min.", "BoltzTraP2, band interpolation and Boltzmann transport (14 atoms, 12 bands, 421 irreducible k-points): 11 s on 4 vCPUs (AMD EPYC).", "BoltzTraP2, band interpolation and search for valleys (14 atoms, 12 bands, 421 irreducible k-points): 8 s on 4 vCPUs (AMD EPYC).", "Together these used 5.0 vCPU-hours."]}}